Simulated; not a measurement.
{"formula": "PbV2O6", "space_group": "C2/m", "property": "Raman spectrum", "method": {"name": "harmonic modes at Γ, from force constants by displacements in r²SCAN+rVV10, and Born charges and Raman tensors by perturbation theory in r²SCAN, with Placzek's formula for a powder's areas at 532 nm and 300 K, off resonance", "program": "The DFT code, with our own scripts for the modes, their symmetries and their areas", "known_error": "In our tests on 40 insulators, half of 110 measured Raman lines were met within 1.4%, and nine in ten within 7%; the line of largest area was the one that is measured strongest in 8 of 10 crystals (whose spectra we took from memory), and no efficiency was set against a measured one."}, "notes": ["Strongest means of largest area. Widths aren't calculated, and a narrow line may stand taller.", "Only a few kinds of bond are examined in naming a mode's motion, so it may also stretch others.", "The vibrations are calculated without spin–orbit coupling, which can shift them with such heavy atoms.", "The remaining notes are on the crystal's structure and ground state.", "In our tests on thirteen oxides of pentavalent V, the gap in r²SCAN was from 13% narrower than the measured one to 30% wider, and more often wider."], "caution": "Some of these results are doubtful; see the notes after them.", "values": {"lines_allowed_by_symmetry": 27, "strongest_line_cm-1": 966, "strongest_line_percent_of_area": 24, "strongest_line_efficiency_1e-9_per_cm_per_sr": 1900, "total_efficiency_1e-9_per_cm_per_sr": 7800, "lines": [{"frequency_cm-1": 36, "symmetry": "Ag", "area_percent_of_strongest": null, "kinetic_energy_and_motion": "Pb 63%, V 20%, O 17%"}, {"frequency_cm-1": 42, "symmetry": "Bg", "area_percent_of_strongest": null, "kinetic_energy_and_motion": "Pb 94%"}, {"frequency_cm-1": 51, "symmetry": "Ag", "area_percent_of_strongest": 1, "kinetic_energy_and_motion": "Pb 72%, O 15%"}, {"frequency_cm-1": 88, "symmetry": "Bg", "area_percent_of_strongest": 1, "kinetic_energy_and_motion": "V 61%, O 34%"}, {"frequency_cm-1": 94, "symmetry": "Ag", "area_percent_of_strongest": 1, "kinetic_energy_and_motion": "O 39%, Pb 37%, V 24%"}, {"frequency_cm-1": 112, "symmetry": "Ag", "area_percent_of_strongest": 5, "kinetic_energy_and_motion": "O 47%, V 41%"}, {"frequency_cm-1": 130, "symmetry": "Ag", "area_percent_of_strongest": 18, "kinetic_energy_and_motion": "O 55%, V 41%"}, {"frequency_cm-1": 149, "symmetry": "Ag", "area_percent_of_strongest": 15, "kinetic_energy_and_motion": "O 93%"}, {"frequency_cm-1": 162, "symmetry": "Bg", "area_percent_of_strongest": 44, "kinetic_energy_and_motion": "V 73%, O 27%"}, {"frequency_cm-1": 226, "symmetry": "Ag", "area_percent_of_strongest": 1, "kinetic_energy_and_motion": "O 88%"}, {"frequency_cm-1": 233, "symmetry": "Bg", "area_percent_of_strongest": 3, "kinetic_energy_and_motion": "O 98%"}, {"frequency_cm-1": 252, "symmetry": "Ag", "area_percent_of_strongest": 10, "kinetic_energy_and_motion": "O 58%, V 41%"}, {"frequency_cm-1": 253, "symmetry": "Bg", "area_percent_of_strongest": 36, "kinetic_energy_and_motion": "O 78%, V 22%"}, {"frequency_cm-1": 275, "symmetry": "Bg", "area_percent_of_strongest": 5, "kinetic_energy_and_motion": "O 73%, V 27%"}, {"frequency_cm-1": 304, "symmetry": "Ag", "area_percent_of_strongest": 7, "kinetic_energy_and_motion": "O 78%, V 22%"}, {"frequency_cm-1": 328, "symmetry": "Bg", "area_percent_of_strongest": 40, "kinetic_energy_and_motion": "O 99%"}, {"frequency_cm-1": 354, "symmetry": "Ag", "area_percent_of_strongest": "<1", "kinetic_energy_and_motion": "O 96%"}, {"frequency_cm-1": 377, "symmetry": "Ag", "area_percent_of_strongest": "<1", "kinetic_energy_and_motion": "O 90%"}, {"frequency_cm-1": 433, "symmetry": "Ag", "area_percent_of_strongest": 17, "kinetic_energy_and_motion": "O 60%, V 40%"}, {"frequency_cm-1": 479, "symmetry": "Bg", "area_percent_of_strongest": 2, "kinetic_energy_and_motion": "O 91%; stretches V–O"}, {"frequency_cm-1": 558, "symmetry": "Ag", "area_percent_of_strongest": 13, "kinetic_energy_and_motion": "O 99%"}, {"frequency_cm-1": 602, "symmetry": "Ag", "area_percent_of_strongest": 1, "kinetic_energy_and_motion": "O 69%, V 30%"}, {"frequency_cm-1": 711, "symmetry": "Bg", "area_percent_of_strongest": 23, "kinetic_energy_and_motion": "O 98%; stretches V–O"}, {"frequency_cm-1": 808, "symmetry": "Ag", "area_percent_of_strongest": 1, "kinetic_energy_and_motion": "O 75%, V 24%; stretches V–O"}, {"frequency_cm-1": 854, "symmetry": "Ag", "area_percent_of_strongest": 65, "kinetic_energy_and_motion": "O 69%, V 31%; stretches V–O"}, {"frequency_cm-1": 939, "symmetry": "Ag", "area_percent_of_strongest": 3, "kinetic_energy_and_motion": "O 73%, V 27%; stretches V–O"}, {"frequency_cm-1": 966, "symmetry": "Ag", "area_percent_of_strongest": 100, "kinetic_energy_and_motion": "O 78%, V 22%; stretches V–O"}], "optical_modes_by_where_symmetry_allows_them": {"Raman": "18Ag + 9Bg", "infrared": "8Au + 16Bu"}, "mean_electronic_permittivity": 5.2}, "structure": {"cell": {"a": 15.473, "b": 3.656, "c": 9.349, "beta": 111.14}, "sites": [["Pb", "4i", 0.1243, 0, 0.2201], ["V", "4i", 0.1645, 0, 0.6324], ["V", "4i", 0.395, 0, 0.1535], ["O", "4i", 0.0934, 0, 0.4549], ["O", "4i", 0.11, 0, 0.7928], ["O", "4i", 0.2735, 0, 0.6345], ["O", "4i", 0.3332, 0, 0.3057], ["O", "4i", 0.3325, 0, 0.9711], ["O", "4i", 0.4934, 0, 0.83]], "relaxed_in": "r²SCAN+rVV10", "starting_structure": "a calculated one from the Materials Project"}, "ground_state": {"method": "r²SCAN+rVV10", "program": "dft", "energy_above_hull_meV_per_atom": 12, "magnetic_order": "none"}, "notes_on_the_results": {"notes": ["Its lines under 50 cm⁻¹ aren't counted among the strongest, in the shares or in the efficiencies. They lie close to the laser's own line, and their areas go nearly as the inverse square of an unsure frequency. As calculated, and in percent of the strongest line above 50 cm⁻¹, those areas are 6 at 36 and 12 at 42 cm⁻¹.", "In the vibration at 966 cm⁻¹, with the largest move of an atom taken as 0.1 Å, the first-order changes of length include −0.01 to +0.13 Å for V–O (1.63 to 1.91 Å long, and changing most at 1.63) and −0.07 to −0.02 Å for Pb–O (2.41 to 2.80 Å long, and changing most at 2.41).", "For the three strongest lines above 50 cm⁻¹, the sites with at least 15% of the kinetic energy are: O1 (36%) and O5 (28%) in the Ag line at 966 cm⁻¹; O6 (30%), O3 (28%), V2 (16%) and V1 (15%) in the Ag line at 854 cm⁻¹; V1 (37%) and V2 (36%) in the Bg line at 162 cm⁻¹. An element's sites are numbered in the structure's order.", "With a least direct gap of only 2.38 eV in r²SCAN+rVV10, the Raman strengths are rough, and in our test a gap of 1.2 eV gave ZnO the wrong strongest line. They grow fast as a gap narrows, so any error in the gap shows in them, and a laser of 2.33 eV that is near the real gap, or above it, gives other strengths, by resonance.", "A separate calculation of its harmonic spectrum, by frozen waves, found no imaginary mode at its own wavevectors.", "The remaining notes are on the crystal's structure and ground state.", "The crystal lies 12 meV per atom above another structure of this formula, one built by analogy with a form of PbNb₂O₆, in space group R-3."]}, "run_times": {"this_property": ["r²SCAN+rVV10 finite-difference Γ-point phonons with their ground state (18 atoms, 60 k-points): 2.5 min on 16 vCPUs (AMD EPYC).", "r²SCAN DFPT permittivity and Born charges with their ground state (18 atoms, 60 k-points, further k-points of its own for the field's response): 15 s on 16 vCPUs (AMD EPYC).", "r²SCAN DFPT Raman tensors and χ⁽²⁾ with their ground state (18 atoms, 147 k-points, further k-points of its own for the field's response): 87 s on 16 vCPUs (Intel Xeon).", "Together these used 67 vCPU-minutes."]}}